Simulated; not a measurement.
{"formula": "CsEu2Cl5", "space_group": "I4/mcm", "property": "effective masses", "method": {"name": "r²SCAN+rVV10 without spin–orbit coupling or phonons, as the bare bands' conductivity masses, averaged over each edge's carriers at 300 K", "program": "The DFT code and BoltzTraP2 26.3.1", "known_error": "We have no test on magnets or on bands as narrow as its holes', whose masses depend strongly on the functional, and whose real carriers often hop as small polarons."}, "notes": ["A carrier's mass is the harmonic mean over directions.", "The distance to the next band is the least at one k-point, among the states within 0.1 eV of the edge.", "A density-of-states mass is that of one band with both spins which would hold as many carriers.", "Spin–orbit coupling on its heavy atoms can change the masses markedly.", "The moments are held in their order, which a real crystal may have lost at 300 K. Another order, even of nearly the same energy, can halve or double a heavy mass.", "Values are capped at 50 mₑ. A heavier mass is only rough, and the interpolation's noise can make it far too light.", "r²SCAN+rVV10 puts europium's filled 4f states too high, so the holes here may be theirs where a real crystal's aren't.", "Coordinates of k are in the reciprocal axes of the conventional cell.", "The remaining notes are on the crystal's structure and ground state.", "r²SCAN can make the volume of a compound of divalent Eu 5% too small.", "r²SCAN puts europium's filled 4f states too high, so the real gap may be much wider than r²SCAN's.", "r²SCAN+rVV10 can choose the wrong magnetic order, or give one to a crystal that really has none."], "caution": "Some of these results are doubtful; see the notes after them.", "values": {"electron_mass_mₑ": 1.0, "electron_masses_by_direction_mₑ": {"in the ab plane": 0.7, "along c": 9.1}, "electron_density_of_states_mass_mₑ": 0.83, "effective_density_of_conduction_states_at_300_K_per_cm3": 1.9e+19, "conduction_bottom_at": "zone-boundary point k = (0, 0, 1)", "distance_to_the_next_conduction_band_of_its_spin_eV": 0.58, "distance_to_the_conduction_bottom_of_the_other_spin_eV": 0.67, "hole_mass_mₑ": "over 50", "hole_masses_by_direction_mₑ": {"in the ab plane": "over 50", "along c": "over 50"}, "hole_density_of_states_mass_mₑ": 49, "effective_density_of_valence_states_at_300_K_per_cm3": 8.6e+21, "valence_top_at": "near k = (0.3, 0.21, 1)", "distance_to_the_next_valence_band_of_its_spin_eV": 0.0, "distance_to_the_valence_top_of_the_other_spin_eV": "over 3"}, "structure": {"cell": {"a": 8.03, "c": 14.343}, "sites": [["Cs", "4a", 0, 0, 0.25], ["Eu", "8h", 0.1579, 0.6579, 0], ["Cl", "4c", 0, 0, 0], ["Cl", "16l", 0.146, 0.646, 0.3759]], "relaxed_in": "r²SCAN+rVV10", "starting_structure": "a calculated one, made by putting other elements into a structure from the Materials Project or the Crystallography Open Database and relaxing it with the learned potential PET-OMat"}, "ground_state": {"method": "r²SCAN+rVV10", "program": "dft", "energy_above_hull_meV_per_atom": 0, "magnetic_order": "ferromagnetic", "kind_of_order_is_decided_in_this_method": false}, "notes_on_the_results": {"notes": ["The valence band comes within 0.02 eV of its top at the zone-boundary point k = (0, 0, 1) too.", "Holes, whose edge lies at a point near k = (0.3, 0.21, 1): 160 mₑ in the ab plane and 3500 along c, with a harmonic mean of 230. Their band comes within 0.02 eV of that edge at the zone-boundary point k = (0, 0, 1), where the gap counts as direct. Their density-of-states mass, that of one band with both spins which would hold as many carriers as all their valleys do, is 48.8 mₑ. At the edge's own wavevector, the next band of its spin lies 0.01 eV lower. Among the states within 0.1 eV of the edge, that vertical distance falls to zero. The other spin's edge lies about 4.12 eV lower.", "The gap of these bands, 1.11 eV, is well under HSE06's, 3.27, so their edges may be other states than the real ones, or have other shapes.", "The interpolation failed our checks on a uniform k-mesh of 125 points, so these masses are from one of 300, with any finer points near the band edges.", "A check of the slopes at some points suggests that the interpolation makes the holes about 9% too heavy.", "The remaining notes are on the crystal's structure and ground state.", "The magnetic order is undecided, since the lowest states are too close to rank with confidence."]}, "run_times": {"this_property": ["r²SCAN+rVV10 single point with band energies, 12 runs (16 atoms, 128 k-points, spin-polarised): from 12 s (bands at 1 k-point) to 1.8 min (bands at 320 k-points) on 16 vCPUs (Intel Xeon), summing to 12 min.", "BoltzTraP2, band interpolation and Boltzmann transport, 2 runs (16 atoms, 29 bands): 9 s (174 irreducible k-points) and 11 s (391 irreducible k-points) on 4 vCPUs (AMD EPYC).", "Together these used 3.2 vCPU-hours."]}}